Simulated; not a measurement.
{"formula": "RbAtBr2", "space_group": "R-3m", "property": "effective masses", "method": {"name": "r²SCAN+rVV10 without spin–orbit coupling or phonons, as the bare bands' conductivity masses, averaged over each edge's carriers at 300 K", "program": "The DFT code and BoltzTraP2 26.3.1", "known_error": "Without spin–orbit coupling, masses in compounds of Tl, Pb, Bi, Po or At can be far off, and in our tests on two lead chalcogenides were about four times the measured ones or more."}, "notes": ["A carrier's mass is the harmonic mean over directions.", "The distance to the next band is the least at one k-point, among the states within 0.1 eV of the edge.", "Spin–orbit coupling on its heavy atoms can change the masses markedly.", "Spin–orbit coupling splits a degenerate valence top, and can make the holes' density-of-states mass lighter.", "Coordinates of k are in the reciprocal axes of the conventional cell.", "The remaining notes are on the crystal's structure and ground state.", "Nearly all the compounds of At from which the hull is built are copies of like elements' compounds, so a missing competing phase is likelier than usual.", "Spin–orbit coupling, left out unless a result names it, is strong in At. In our r²SCAN tests it raised four astatides' formation energies by 0.2 eV per At atom, lowered KAtF₄'s by as much, and narrowed the astatides' gaps by up to 0.9 eV.", "The gap of a halide in r²SCAN+rVV10 is typically 25 to 35% too narrow, by our tests.", "With spin–orbit coupling a gap in r²SCAN+rVV10 is usually too narrow, so it needn't be nearer the real one than the gap without."], "values": {"electron_mass_mₑ": 0.8, "electron_masses_by_direction_mₑ": {"in the ab plane": 1.8, "along c": 0.38}, "electron_density_of_states_mass_mₑ": 0.98, "effective_density_of_conduction_states_at_300_K_per_cm3": 2.4e+19, "conduction_bottom_at": "zone-boundary point k = (0, 0, 1.5)", "distance_to_the_next_conduction_band_eV": 2.36, "hole_mass_mₑ": 2.9, "hole_masses_by_direction_mₑ": {"in the ab plane": 4.1, "along c": 1.9}, "hole_density_of_states_mass_mₑ": 4.6, "effective_density_of_valence_states_at_300_K_per_cm3": 2.4e+20, "valence_top_at": "Γ", "distance_to_the_next_valence_band_eV": 0.0}, "structure": {"cell": {"a": 5.377, "c": 25.15}, "sites": [["Rb", "3a", 0, 0, 0], ["At", "3b", 0, 0, 0.5], ["Br", "6c", 0, 0, 0.3891]], "relaxed_in": "r²SCAN+rVV10", "starting_structure": "a guess, made by putting other elements into another crystal's structure, with its cell estimated from like compounds, by learned potentials and a fit to DFT's volumes"}, "ground_state": {"method": "r²SCAN+rVV10", "program": "dft", "energy_above_hull_meV_per_atom": 63, "magnetic_order": "none"}, "notes_on_the_results": {"notes": ["Two bands meet at the valence top, to within 5 meV."]}, "run_times": {"this_property": ["r²SCAN+rVV10 single point with band energies, 4 runs (4 atoms, 49 k-points): from 11 s (bands at 181 k-points) to 17 s (bands at 35 k-points) on 4 vCPUs, summing to 55 s.", "r²SCAN+rVV10 single point with band energies, 2 runs (4 atoms, 49 k-points, bands at 320 k-points): 6 to 22 s each on 16 vCPUs.", "BoltzTraP2, band interpolation and Boltzmann transport (4 atoms, 3 bands, 415 irreducible k-points): 14 s on 4 vCPUs (AMD EPYC).", "Together these used 12 vCPU-minutes."]}}